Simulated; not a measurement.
{"formula": "Sb2AsS4Cl", "space_group": "C2/m", "property": "electric field gradients and quadrupole couplings", "method": {"name": "r²SCAN+rVV10", "program": "dft", "known_error": "In our tests on 74 crystals, 83 quadrupole couplings of various elements lay typically 10% from the measured ones, and within 25% four times in five, though small ones can be far off."}, "notes": ["The gradients are for atoms at rest. Vzz is the tensor's principal value of largest size. A coupling is the size of eQVzz/h, for the isotope's tabulated quadrupole moment Q (Stone, IAEA, INDC(NDS)-0833, 2021). A site's number counts its element's sites in the structure's order.", "Spin–orbit coupling is left out, which can move the gradients at and beside Sb. In our tests it moved some heavy elements' by next to nothing, and Bi's in Bi₂Se₃ by over half.", "The remaining notes are on the crystal's structure and ground state.", "Without spin–orbit coupling, a narrow gap in r²SCAN+rVV10 of a compound of Sb, Te, Hg or Tl can be too wide as well as too narrow."], "caution": "Some of these results are doubtful; see the notes after them.", "structure": {"cell": {"a": 20.111, "b": 3.768, "c": 11.553, "beta": 119.38}, "sites": [["Sb", "4i", 0.0429, 0, 0.2686], ["Sb", "4i", 0.2967, 0, 0.4049], ["As", "4i", 0.3389, 0, 0.0629], ["S", "4i", 0.0979, 0, 0.5159], ["S", "4i", 0.2028, 0, 0.8511], ["S", "4i", 0.3196, 0, 0.635], ["S", "4i", 0.4611, 0, 0.2843], ["Cl", "4i", 0.1039, 0, 0.035]], "relaxed_in": "r²SCAN+rVV10", "starting_structure": "a calculated one from the Open Quantum Materials Database"}, "values": {"sites": {"Sb1": {"Vzz_1e21_V_per_m2": -19.6, "asymmetry": 0.26, "isotope": "121Sb", "quadrupole_coupling_size_MHz": 258, "highest_NQR_line_MHz": 76.3}, "Sb2": {"Vzz_1e21_V_per_m2": -20.7, "asymmetry": 0.11, "isotope": "121Sb", "quadrupole_coupling_size_MHz": 272, "highest_NQR_line_MHz": 81.3}, "As": {"Vzz_1e21_V_per_m2": -1.88, "asymmetry": 0.52, "isotope": "75As", "quadrupole_coupling_size_MHz": 14.1, "highest_NQR_line_MHz": 7.36}, "S1": {"Vzz_1e21_V_per_m2": 6.92, "asymmetry": 0.83, "isotope": "33S", "quadrupole_coupling_size_MHz": 11.6, "highest_NQR_line_MHz": 6.45}, "S2": {"Vzz_1e21_V_per_m2": 7.62, "asymmetry": 0.71, "isotope": "33S", "quadrupole_coupling_size_MHz": 12.8, "highest_NQR_line_MHz": 6.91}, "S3": {"Vzz_1e21_V_per_m2": 7.12, "asymmetry": 0.93, "isotope": "33S", "quadrupole_coupling_size_MHz": 12.0, "highest_NQR_line_MHz": 6.78}, "S4": {"Vzz_1e21_V_per_m2": -8.17, "asymmetry": 0.13, "isotope": "33S", "quadrupole_coupling_size_MHz": 13.7, "highest_NQR_line_MHz": 6.87}, "Cl": {"Vzz_1e21_V_per_m2": -5.17, "asymmetry": 0.78, "Vzz_axis": "at 87° to its shortest bond (to As)", "isotope": "35Cl", "quadrupole_coupling_size_MHz": 10.2, "highest_NQR_line_MHz": 5.61}}}, "ground_state": {"method": "r²SCAN+rVV10", "program": "dft", "energy_above_hull_meV_per_atom": 50, "magnetic_order": "none"}, "notes_on_the_results": {"notes": ["By Löwdin's projections, Cl's p orbital along the axis of Vzz holds 1.90 electrons, and the two across it 1.78 each on average. These counts move charge from anions to cations, so they compare only between sites with like neighbours, and to about 0.03 electron. In our tests an imbalance of under 0.2 electron followed the gradient poorly.", "Where the asymmetry is near 1, Vzz's sign and axis say little."]}, "run_times": {"this_property": ["r²SCAN+rVV10 single point with electric field gradients (16 atoms, 120 k-points): 40 s on 16 vCPUs (Intel Xeon).", "r²SCAN+rVV10 single point (16 atoms, 120 k-points): 20 s on 16 vCPUs (Intel Xeon).", "Together these used 16 vCPU-minutes."]}}